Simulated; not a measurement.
{"material": "amorphous Hf₉₂Zr₈ oxide", "family": "amorphous high-κ oxides", "design": {"base": "Hf", "second": "Zr", "second_percent": 8, "third": null, "third_percent": 0, "fourth": null, "fourth_percent": 0, "nitrogen": 0}, "nominal_atomic_percent": {"Hf": 30.67, "O": 66.67, "Zr": 2.67}, "method": "One cell of this glass, which learned potentials quenched from the melt and DFT then relaxed. One cell's values scatter about the glass's. Springs kept the hot anions from pairing. So fast a quench leaves more disorder than a real glass has, and the composition may really crystallise or unmix. VASP then calculated the cells in r²SCAN+rVV10 at one k-point, without spin. A cell counts as relaxed if no force is over 0.15 eV/Å. A learned potential proposes how the ions follow a strain or a field, and directions in which it slides are pinned. That can leave one cell's modulus a fifth too high. The moduli are Voigt's averages, an upper bound. Neighbours are counted within 1.32 times the cation's usual distance to its three nearest anions, and their means are over the cations. The mean bond length averages each kind of bond's median. The formation energy is from the elements' crystals and molecules, whose runs had their own cutoff and k-meshes, with no correction. The electrons' responses are plain r²SCAN's. The spectrum is of independent electrons on a finer mesh, with the empty bands raised by HSE06's shift. Tauc's line is fitted where α is 30,000 to 200,000 per cm, and no gap is given where it ends well below the cells' lowest transitions. The index is at 633 nm, from ε∞ in a finite field, with that spectrum's dispersion.", "check_against_measurements": {"summary": "Against measurements on dense films and bulk glasses of oxides and oxynitrides, this method's mean error, and its root-mean-square error in a change, were: density 1% low and 5% (45 cases); Young's modulus 18% low and 21% (29 cases); index 1% high and 3% (34 cases); dielectric constant κ 3% low and 37% (76 cases); Tauc gap 13% low and 23% (31 cases, and 1 with no value). Over amorphous materials of all sorts, they were 1% high and 2% for 50 bond lengths, and 1% high and 13% for 53 coordination numbers. No formation energy or thermal conductivity was compared.", "properties": {"density": {"bar": "met", "least_change_taken_as_resolved": "12%"}, "Young's modulus": {"bar": "missed, with an error in a change of 21% (23% among films), against a bar of 11% and 64% for predicting no change", "least_change_taken_as_resolved": "26%"}, "refractive index": {"bar": "missed, with an error in a change of 4.1% among films, against a bar of 3.5% and 19% for predicting no change", "least_change_taken_as_resolved": "7%"}, "dielectric constant κ": {"bar": "missed, with an error in a change of 37% (45% among films), against a bar of 15% and 90% for predicting no change", "least_change_taken_as_resolved": "57%"}, "Tauc gap": {"bar": "missed, with an error in a change of 23%, against a bar of 9% and 39% for predicting no change", "least_change_taken_as_resolved": "26%"}, "mean bond length": {"bar": "missed, with an error in a change of 2.7% among films, against a bar of 2% and 22% for predicting no change", "least_change_taken_as_resolved": "4%"}, "mean coordination number": {"bar": "missed, with an error in a change of 13% (15% among films), against a bar of 10% and 69% for predicting no change", "least_change_taken_as_resolved": "17%"}}}, "atoms_in_the_cell": {"Hf": 30, "O": 66, "Zr": 3}, "density_g_per_cm3": 9.126, "youngs_modulus_gpa": 135.725, "mean_coordination": 6.303, "mean_bond_length_angstrom": 2.113, "formation_energy_ev_per_atom": -3.71, "bulk_modulus_gpa": 125.481, "shear_modulus_gpa": 51.422, "failures": [], "structure_from_the_learned_potential": {"cubic_cell_side_angstrom": 10.702, "positions_angstrom": {"Hf": [[5.986, 1.437, 6.01], [8.052, 0.708, 1.337], [6.063, 5.955, 0.535], [3.657, 4.232, 5.165], [3.569, 6.552, 2.163], [1.554, 1.741, 8.782], [3.711, 4.309, 9.37], [2.632, 7.744, 9.875], [5.075, 1.296, 9.819], [7.67, 9.077, 7.578], [4.183, 9.712, 7.432], [7.185, 4.22, 8.567], [0.415, 7.698, 2.11], [5.779, 9.171, 0.242], [0.872, 9.593, 6.895], [2.245, 3.363, 2.243], [0.142, 3.984, 4.773], [2.33, 10.556, 1.693], [5.199, 10.382, 3.422], [9.079, 1.753, 7.268], [0.026, 9.912, 10.099], [9.005, 4.156, 1.89], [7.196, 7.885, 3.066], [9.528, 7.327, 5.334], [5.673, 3.193, 2.369], [0.542, 5.005, 10.629], [5.003, 6.514, 7.31], [2.763, 1.08, 5.234], [8.733, 7.38, 10.102], [2.203, 7.128, 5.047]], "O": [[9.858, 8.504, 0.643], [3.178, 0.099, 3.556], [4.366, 7.454, 0.3], [9.545, 0.559, 0.165], [1.752, 6.467, 0.989], [4.319, 9.896, 1.562], [10.04, 3.551, 0.344], [7.566, 2.585, 1.55], [0.371, 6.738, 3.999], [6.698, 0.238, 10.428], [4.062, 6.39, 5.506], [4.309, 9.957, 9.589], [5.456, 6.92, 2.56], [0.911, 0.249, 5.26], [10.236, 6.181, 9.204], [5.717, 4.265, 4.381], [2.612, 8.92, 6.02], [2.837, 5.245, 3.471], [5.444, 0.67, 7.827], [5.739, 3.189, 9.379], [5.25, 5.686, 9.291], [9.767, 5.25, 6.136], [10.618, 0.558, 8.111], [8.373, 7.427, 6.954], [8.872, 3.911, 3.944], [1.705, 5.147, 5.845], [6.72, 5.428, 6.994], [9.218, 8.461, 3.459], [6.093, 1.432, 3.843], [5.778, 8.513, 6.992], [0.697, 9.704, 2.676], [7.25, 7.598, 0.942], [0.65, 7.424, 6.566], [4.833, 1.95, 1.019], [6.831, 9.828, 2.017], [8.945, 0.83, 3.129], [2.151, 5.863, 9.19], [3.705, 7.796, 8.182], [8.719, 3.025, 8.686], [10.153, 2.485, 5.866], [1.561, 1.592, 2.14], [9.767, 9.34, 5.862], [7.326, 2.941, 6.503], [1.599, 0.627, 10.386], [4.62, 10.637, 5.543], [7.715, 5.525, 10.011], [3.898, 4.685, 7.385], [4.506, 4.747, 1.155], [9.343, 8.989, 8.868], [2.455, 0.488, 7.32], [4.237, 2.446, 5.978], [9.838, 6.038, 1.255], [0.386, 4.053, 2.751], [7.778, 0.298, 6.688], [3.421, 2.327, 9.058], [1.4, 8.957, 8.754], [2.526, 7.91, 3.176], [7.857, 6.495, 4.415], [1.644, 8.921, 0.577], [6.202, 8.95, 4.316], [2.211, 3.836, 0.25], [0.895, 3.671, 8.474], [1.926, 2.901, 4.79], [7.051, 4.885, 1.928], [6.946, 8.322, 9.36], [3.897, 2.955, 3.321]], "Zr": [[7.447, 4.651, 5.185], [10.102, 10.336, 4.028], [0.575, 5.509, 7.566]]}}, "structure_relaxed_by_dft": {"cubic_cell_side_angstrom": 10.674, "positions_angstrom": {"Hf": [[5.974, 1.426, 6.006], [8.01, 0.709, 1.314], [6.039, 5.923, 0.535], [3.66, 4.22, 5.169], [3.548, 6.532, 2.152], [1.535, 1.739, 8.77], [3.692, 4.292, 9.308], [2.627, 7.733, 9.842], [5.019, 1.281, 9.804], [7.662, 9.062, 7.546], [4.154, 9.686, 7.41], [7.148, 4.196, 8.543], [0.401, 7.676, 2.119], [5.761, 9.129, 0.242], [0.851, 9.575, 6.877], [2.284, 3.349, 2.223], [0.172, 4.025, 4.72], [2.328, 10.52, 1.696], [5.191, 10.348, 3.42], [9.066, 1.772, 7.234], [0.026, 9.88, 10.082], [8.979, 4.142, 1.87], [7.184, 7.854, 3.05], [9.502, 7.305, 5.323], [5.659, 3.183, 2.387], [0.544, 4.983, 10.612], [5.02, 6.521, 7.286], [2.755, 1.089, 5.214], [8.705, 7.349, 10.068], [2.207, 7.106, 5.039]], "O": [[9.83, 8.474, 0.638], [3.173, 0.09, 3.549], [4.358, 7.408, 0.283], [9.517, 0.566, 0.154], [1.747, 6.449, 0.984], [4.308, 9.832, 1.568], [10.014, 3.521, 0.331], [7.522, 2.587, 1.519], [0.365, 6.672, 3.998], [6.655, 0.241, 10.406], [4.063, 6.391, 5.496], [4.27, 9.904, 9.573], [5.433, 6.927, 2.548], [0.901, 0.254, 5.238], [10.222, 6.18, 9.195], [5.71, 4.257, 4.378], [2.608, 8.902, 6.012], [2.836, 5.232, 3.477], [5.42, 0.66, 7.82], [5.713, 3.168, 9.391], [5.246, 5.657, 9.25], [9.733, 5.244, 6.111], [10.587, 0.562, 8.085], [8.354, 7.393, 6.949], [8.875, 3.902, 3.913], [1.711, 5.148, 5.846], [6.716, 5.414, 6.97], [9.212, 8.428, 3.434], [6.091, 1.429, 3.835], [5.766, 8.497, 6.972], [0.68, 9.685, 2.667], [7.226, 7.566, 0.928], [0.644, 7.419, 6.544], [4.761, 1.929, 1.047], [6.819, 9.786, 2.01], [8.909, 0.854, 3.1], [2.15, 5.85, 9.156], [3.693, 7.763, 8.151], [8.699, 3.023, 8.669], [10.136, 2.525, 5.839], [1.566, 1.591, 2.146], [9.714, 9.321, 5.85], [7.301, 2.937, 6.506], [1.61, 0.617, 10.368], [4.611, 10.607, 5.525], [7.695, 5.495, 9.986], [3.902, 4.668, 7.342], [4.486, 4.724, 1.205], [9.317, 8.976, 8.84], [2.443, 0.487, 7.293], [4.227, 2.433, 5.98], [9.792, 6.019, 1.253], [0.426, 4.07, 2.694], [7.757, 0.314, 6.667], [3.406, 2.315, 9.004], [1.399, 8.944, 8.728], [2.5, 7.893, 3.17], [7.834, 6.478, 4.41], [1.637, 8.891, 0.583], [6.219, 8.927, 4.321], [2.222, 3.819, 0.223], [0.898, 3.67, 8.458], [1.919, 2.913, 4.778], [7.034, 4.888, 1.95], [6.924, 8.298, 9.323], [3.893, 2.922, 3.357]], "Zr": [[7.455, 4.633, 5.173], [10.056, 10.332, 4.015], [0.563, 5.498, 7.551]]}}, "run_times": ["melt and quench on the learned potential PET-MAD-S 1.6 (with VASP's single points, to correct its pressure), 6 runs (99 to 102 atoms): 4,511 to 11,096 s each on 4 vCPUs (AMD EPYC).", "r²SCAN+rVV10 relaxation in VASP, 6 runs (99 to 102 atoms): 331 to 805 s each on 16 vCPUs (AMD EPYC).", "r²SCAN response to a field in VASP, 4 runs (99 to 102 atoms): 1,334 to 2,239 s each on 16 vCPUs (AMD EPYC).", "r²SCAN+rVV10 force constants in VASP, 4 runs (99 to 102 atoms): 459 to 831 s each on 16 vCPUs (AMD EPYC).", "r²SCAN+rVV10 elastic constants in VASP, 6 runs (99 to 102 atoms): 819 to 1,478 s each on 16 vCPUs (AMD EPYC, Intel Xeon).", "HSE06 levels in VASP, 4 runs (99 to 102 atoms): 217 to 342 s each on 16 vCPUs (AMD EPYC, Intel Xeon).", "r²SCAN optical spectrum in VASP, 4 runs (99 to 102 atoms): 804 to 1,076 s each on 16 vCPUs (AMD EPYC, Intel Xeon)."]}